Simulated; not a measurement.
{"formula": "Ag2InGaSe4", "space_group": "I-4", "property": "point defect", "of": {"defect": "Se vacancy"}, "method": {"name": "HSE06 supercell at one k-point, with the atoms held where r²SCAN+rVV10 left them after a search in PBEsol, and corrected for its size", "program": "VASP 6.6.1, with our DFT code for the band gap and the permittivities, and pydefect 0.10.1 for the correction", "known_error": "Seven anion vacancies' levels were 0.5 eV from measured ones on average."}, "notes": ["Charges from +2 to −2 were calculated, in a supercell of 48 atoms whose images lie 11.1 Å apart. There, at one mean-value k-point, away from Γ, VASP relaxed 13 defect structures with PBEsol, and then, with r²SCAN+rVV10, the best at each charge that the defect held. A relaxation stops, often at its first step in the second functional, once it is predicted to gain under 4 meV more in the first or 8 meV in the second, and that gain is counted. One that runs out of steps may have up to 50 meV left. The size correction (after Kumagai and Oba) uses a static permittivity of 10.7 to 11.0 by axis.", "Only the nearest neighbours are listed, so longer bonds may be left out.", "The remaining notes are on the crystal's structure and ground state.", "r²SCAN+rVV10 puts Cu's and Ag's filled d levels too high, so such a compound's gap is typically 0.6 to 1.1 eV too narrow, and can close."], "values": {"host_band_gap_eV": 1.18, "stable_charges": [2, 0], "transition_levels": [{"charges": "+2/0", "above_valence_band_eV": 0.53, "below_conduction_band_eV": 0.65}]}, "structure": {"cell": {"a": 6.048, "c": 11.377}, "sites": [["Ag", "2a", 0, 0, 0], ["Ag", "2c", 0, 0.5, 0.25], ["In", "2b", 0, 0, 0.5], ["Ga", "2d", 0, 0.5, 0.75], ["Se", "8g", 0.2316, 0.2643, 0.6312]], "relaxed_in": "r²SCAN+rVV10", "starting_structure": "a calculated one from the Materials Project"}, "ground_state": {"method": "r²SCAN+rVV10", "program": "our DFT code", "energy_above_hull_meV_per_atom": 1, "magnetic_order": "none"}, "notes_on_the_results": {"notes": ["VASP then ran HSE06 on five of the defect's structures and on the perfect cell, with the atoms held. Those are the states that were stable in r²SCAN or might become so, and the hybrid hasn't tested any other charge. The valence-band top is the perfect cell's highest level, moved by r²SCAN's step from its k-point to the true top, and the gap of 1.2 eV is HSE06's by our DFT code.", "As the Fermi level rises through the gap, the defect's charge goes from +2 to 0. (+2/0) lies 0.53 eV above the valence-band top and 0.65 eV below the conduction-band bottom. It takes more than one electron at once (negative U), and there the charge +1 lies at most 0.53 eV higher (as 0 with a free hole). No negative state was found to be stable in the gap (though the crossing (0/−1) lies only 0.05 eV inside the conduction band).", "Counting from the valence-band top, the study from r²SCAN+rVV10's energies, in the same gap, has (+2/0) at 0.26 eV; (0/−1) at 1.12 eV.", "At a charge of +2, one In atom nearby moves 1.0 Å away from the site, and then has 3 Se at 2.53 to 2.56 Å. At a charge of 0, one Ag atom nearby moves 1.1 Å towards the site, and then has 1 Ag at 2.77 Å, 3 Se at 2.86 to 3.00 Å, 1 In at 2.89 Å and 1 Ga at 2.95 Å, while one other Ag atom moves 0.8 Å towards the site."]}, "run_times": {"this_property": ["Our DFT code, r²SCAN single point, 2 runs (8 atoms): 7 s (4×4×4 k-mesh) and 19 s (200 k-points) on 4 vCPUs (AMD EPYC).", "Our DFT code, r²SCAN single point with band energies, 2 runs (8 atoms, 5×5×5 k-mesh): 12 s (bands at 3 k-points) and 23 s (bands at 97 k-points) on 4 vCPUs (AMD EPYC).", "Our DFT code, HSE06 single point (8 atoms, 75 k-points): 30 s on 16 vCPUs (AMD EPYC).", "Our DFT code, r²SCAN single point with band energies (8 atoms, 5×5×5 k-mesh, bands at 4 k-points): 10 s on 4 vCPUs (AMD EPYC).", "Our DFT code, r²SCAN DFPT Γ-point phonons, permittivity and Born charges with their ground state (8 atoms, 200 k-points, further k-points of its own for the field's response): 5.1 min on 4 vCPUs (Intel Xeon 6975P-C).", "pydefect, finite-size charge corrections, 19 runs: 1 to 3 s each on 4 vCPUs, summing to 41 s.", "Its runs, timed or not, include those on the perfect crystal, and the semilocal search for the defect's structures."]}}